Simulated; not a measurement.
{"formula": "LuOBr", "space_group": "R-3m", "property": "relaxed structure and formation energy", "method": {"name": "r²SCAN+rVV10", "program": "dft", "known_error": "On layered crystals in our tests, it missed measured formation enthalpies by 0.08 eV per atom and volumes by 1.9% on average. Its competing phases and elements may have used any of our builds. Put on one zero, their energies agreed within 0.13 meV per atom in nine of ten, but about one magnetic run in fifty ended in another state."}, "notes": ["The hull is built from a list of measured and predicted phases of these elements, in the same method. Most of those were relaxed by a learned potential and then loosely by DFT, which in a few left the potential's cell as it was.", "The formation energy is relative to hcp Lu (ferromagnetic in r²SCAN+rVV10, unlike the real metal; the moments lower that metal by about 25 meV per Lu atom), O₂ molecules and solid Br₂.", "The gap in r²SCAN+rVV10 is typically 20 to 30% too narrow, by our tests."], "structure": {"cell": {"a": 3.726, "c": 29.403}, "sites": [["Lu", "6c", 0, 0, 0.2139], ["O", "6c", 0, 0, 0.1382], ["Br", "6c", 0, 0, 0.3883]], "relaxed_in": "r²SCAN+rVV10", "before_relaxation": {"source": "a calculated one from the Alexandria database", "space_group": "R-3m", "cell": {"a": 3.751, "c": 31.698}, "sites": [["Lu", "6c", 0, 0, 0.2103], ["O", "6c", 0, 0, 0.1402], ["Br", "6c", 0, 0, 0.396]]}}, "values": {"formation_energy_eV_per_atom": -3.192, "energy_above_hull_meV_per_atom": 0, "cohesive_energy_eV_per_atom": 6.17, "band_gap_eV": 4.15, "gap_is_direct": false, "least_direct_gap_eV": 4.37, "density_g_per_cm3": 7.63, "volume_Å3_per_atom": 19.64, "magnetic_order": "none", "dimensions_of_bonding": 2, "is_polar": false, "nearest_neighbours_Å": {"Lu–O": 2.22, "Lu–Br": 2.87}, "neighbours": {"Lu": "4 O (3 at 2.22 and 1 at 2.23 Å) and 3 Br at 2.87 Å", "O": "4 Lu (3 at 2.22 and 1 at 2.23 Å)", "Br": "3 Lu at 2.87 Å"}, "shortest_distances_of_other_pairs_Å": {"Lu–Lu": 3.51}, "lowest_mixture_of_other_formulas": [{"formula": "Lu3O4Br", "space_group": "Cmcm", "share_of_atoms": 0.667, "formation_energy_eV_per_atom": -3.633, "structure_is_by_analogy": true}, {"formula": "LuBr3", "space_group": "C2/m", "share_of_atoms": 0.333, "formation_energy_eV_per_atom": -2.062, "structure_is_by_analogy": true}], "energy_above_that_mixture_meV_per_atom": -83}, "measured": ["Measured on LuBrO (P4/nmm): volume 19.73 Å³/atom (293 K, diffraction)."], "notes_on_the_results": {"notes": ["DFT reaches this structure both by itself and after a learned potential has taken the relaxation's first steps. No distortion of lower symmetry was looked for, except any that an order of spins or orbitals brings, so the crystal may be unstable against one.", "Through its 4 O and 3 Br, Lu shares edges with 9 Lu.", "The strongest bonds, judged by their lengths, form layers, and the shortest contact between those is Br–Br at 3.88 Å.", "Another structure of this formula, a measured one (COD 2214421) in space group P4/nmm, lies 13 meV per atom above the crystal.", "The relaxed crystal is itself among the listed phases, one from Alexandria.", "No moments survive from a start with parallel spins.", "The band gap is indirect, from the zone-boundary point k = (0, 0, 1.5) to a point near k = (0.34, 0.33, 0.5). The least direct gap lies at Γ. Here k is in the reciprocal axes of the conventional cell."]}, "run_times": {"relaxation_and_ground_state": ["The learned potential PET-MAD, first guess at the structure, which DFT may not use (6 atoms): 16 s on 4 vCPUs (AMD EPYC).", "r²SCAN+rVV10 single point, 2 runs (6 atoms, 100 k-points, spin-polarised): 8 s each on 4 vCPUs (Intel Xeon).", "r²SCAN+rVV10 relaxation, 3 runs (6 atoms): from 6 s (64 k-points, 2 steps) to 13 s (100 k-points, 7 steps) on 4 vCPUs (Intel Xeon), summing to 31 s.", "r²SCAN+rVV10 relaxation (6 atoms, 432 k-points, 2 steps): 9 s on 16 vCPUs (Intel Xeon).", "r²SCAN+rVV10 single point with band energies, 2 runs (6 atoms, 100 k-points): 9 s (bands at 37 k-points) and 11 s (bands at 82 k-points) on 4 vCPUs (Intel Xeon).", "Together these used 7.9 vCPU-minutes."]}}